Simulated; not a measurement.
{"formula": "BaMg5Bi4", "space_group": "P-3m1", "property": "Bader charges", "method": {"name": "r²SCAN+rVV10, with Bader's analysis of the density", "program": "our DFT code", "known_error": "In our tests on over 100 crystals, our DFT code's and VASP's mean charges of an element differed by 0.01 e in the median, and by about 0.3 e at most, in perchlorates, where our DFT code's match a calculation with all the electrons."}, "notes": ["Sites are numbered by element in the order of the structure's list, and are given only where an element's atoms differ by 0.05 e or more.", "A Bader charge is not an oxidation state: in a salt it's usually smaller, and in an alloy it also counts how the atoms share the space.", "Our own script averages the atoms' charges, and gives any maximum of the density on a bond between two like atoms of a non-metal or metalloid to those atoms.", "The values leave out spin–orbit coupling.", "The remaining notes are on the crystal's structure and ground state.", "Without spin–orbit coupling, the gap in r²SCAN+rVV10 of a compound of Pb, Bi or Po can be far wider than the real one, as it is in PbTe and Bi₂Te₃.", "With spin–orbit coupling a gap in r²SCAN+rVV10 is usually too narrow, so it needn't be nearer the real one than the gap without."], "values": {"mean_charges_e": {"Ba": 1.29, "Mg": 1.52, "Bi": -2.23}, "charges_of_unlike_sites_e": {"Bi1": -2.28, "Bi2": -2.17}, "mean_basin_volumes_Å3": {"Ba": 29.8, "Mg": 8.4, "Bi": 58.7}}, "structure": {"cell": {"a": 4.756, "c": 15.643}, "sites": [["Ba", "1a", 0, 0, 0], ["Mg", "1b", 0, 0, 0.5], ["Mg", "2d", "1/3", "2/3", 0.2048], ["Mg", "2d", "1/3", "2/3", 0.67], ["Bi", "2d", "1/3", "2/3", 0.3962], ["Bi", "2d", "1/3", "2/3", 0.8581]], "relaxed_in": "r²SCAN+rVV10", "starting_structure": "a calculated one, made by putting other elements into a structure from the Materials Project or the Crystallography Open Database and relaxing it with the learned potential PET-OMat"}, "ground_state": {"method": "r²SCAN+rVV10", "program": "our DFT code", "energy_above_hull_meV_per_atom": 7, "magnetic_order": "none"}, "run_times": {"this_property": ["Our DFT code, r²SCAN+rVV10 single point with Bader charges (10 atoms, 144 k-points): 27 s on 4 vCPUs (AMD EPYC)."]}}